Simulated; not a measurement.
{"material": "amorphous Zn₄₆Mg₂₈Hf₂₁In₅ oxide", "family": "amorphous oxide semiconductors", "design": {"base": "Zn", "second": "In", "second_percent": 5, "third": "Mg", "third_percent": 28, "fourth": "Hf", "fourth_percent": 21}, "nominal_atomic_percent": {"Hf": 9.4, "In": 2.24, "Mg": 12.53, "O": 55.26, "Zn": 20.58}, "method": "One cell of this glass, which learned potentials quenched from the melt and DFT then relaxed. One cell's values scatter about the glass's. Springs kept the hot anions from pairing. So fast a quench leaves more disorder than a real glass has, and the composition may really crystallise or unmix. VASP then calculated the cells in r²SCAN+rVV10 at one k-point, without spin. A cell counts as relaxed if no force is over 0.15 eV/Å. A learned potential proposes how the ions follow a strain or a field, and directions in which it slides are pinned. That can leave one cell's modulus a fifth too high. The moduli are Voigt's averages, an upper bound. Neighbours are counted within 1.32 times the cation's usual distance to its three nearest anions, and their means are over the cations. The mean bond length averages each kind of bond's median. The formation energy is from the elements' crystals and molecules, whose runs had their own cutoff and k-meshes, with no correction. The electrons' responses are plain r²SCAN's. The spectrum is of independent electrons on a finer mesh, with the empty bands raised by HSE06's shift. Tauc's line is fitted where α is 30,000 to 200,000 per cm, and no gap is given where it ends well below the cells' lowest transitions. The index is at 633 nm, from ε∞ in a finite field, with that spectrum's dispersion.", "check_against_measurements": {"summary": "Against measurements on dense films and bulk glasses of oxides and oxynitrides, this method's mean error, and its root-mean-square error in a change, were: density 1% low and 5% (45 cases); Young's modulus 18% low and 21% (29 cases); index 1% high and 3% (34 cases); dielectric constant κ 3% low and 37% (76 cases); Tauc gap 13% low and 23% (31 cases, and 1 with no value). Over amorphous materials of all sorts, they were 1% high and 2% for 50 bond lengths, and 1% high and 13% for 53 coordination numbers. No formation energy or thermal conductivity was compared.", "properties": {"density": {"bar": "met", "least_change_taken_as_resolved": "12%"}, "Young's modulus": {"bar": "missed, with an error in a change of 21% (23% among films), against a bar of 11% and 64% for predicting no change", "least_change_taken_as_resolved": "26%"}, "refractive index": {"bar": "missed, with an error in a change of 4.1% among films, against a bar of 3.5% and 19% for predicting no change", "least_change_taken_as_resolved": "7%"}, "dielectric constant κ": {"bar": "missed, with an error in a change of 37% (45% among films), against a bar of 15% and 90% for predicting no change", "least_change_taken_as_resolved": "57%"}, "mean bond length": {"bar": "missed, with an error in a change of 2.7% among films, against a bar of 2% and 22% for predicting no change", "least_change_taken_as_resolved": "4%"}, "mean coordination number": {"bar": "missed, with an error in a change of 13% (15% among films), against a bar of 10% and 69% for predicting no change", "least_change_taken_as_resolved": "17%"}}}, "atoms_in_the_cell": {"Hf": 9, "In": 2, "Mg": 13, "O": 55, "Zn": 21}, "density_g_per_cm3": 5.883, "youngs_modulus_gpa": 99.394, "mean_coordination": 4.756, "mean_bond_length_angstrom": 2.029, "formation_energy_ev_per_atom": -2.437, "static_dielectric_constant": 13.678, "refractive_index": 1.928, "bulk_modulus_gpa": 86.047, "shear_modulus_gpa": 38.01, "electronic_dielectric_constant": 3.594, "hse06_gap_between_levels_at_gamma_ev": 3.255, "failures": [], "structure_from_the_learned_potential": {"cubic_cell_side_angstrom": 10.787, "positions_angstrom": {"Hf": [[9.623, 1.282, 2.247], [5.821, 1.404, 1.57], [2.674, 5.038, 9.207], [8.512, 7.726, 7.62], [10.526, 10.396, 5.473], [1.884, 6.372, 2.132], [5.574, 10.339, 9.451], [10.106, 8.951, 2.225], [2.588, 8.563, 4.49]], "In": [[2.039, 0.911, 2.894], [8.743, 9.499, 10.23]], "Mg": [[3.486, 3.057, 4.085], [0.072, 6.989, 5.195], [8.168, 8.264, 4.548], [10.728, 1.418, 8.265], [0.542, 7.266, 10.118], [7.475, 0.545, 4.547], [3.661, 9.524, 1.341], [1.681, 2.349, 6.34], [6.958, 9.347, 2.003], [9.244, 6.187, 2.142], [5.417, 3.646, 10.067], [2.884, 1.755, 10.621], [6.634, 2.949, 7.682]], "O": [[8.467, 8.252, 1.263], [7.985, 1.966, 1.282], [9.151, 9.024, 6.168], [7.031, 10.578, 0.228], [6.558, 8.129, 3.471], [2.545, 6.272, 0.189], [0.794, 0.605, 6.68], [2.549, 8.358, 2.495], [9.702, 7.516, 3.671], [8.894, 4.971, 0.571], [1.531, 8.831, 9.613], [7.255, 9.186, 8.529], [0.186, 10.636, 3.405], [1.352, 1.457, 9.512], [3.95, 1.914, 2.555], [3.681, 6.654, 8.498], [1.765, 6.57, 4.251], [4.839, 1.184, 10.501], [5.804, 5.671, 10.362], [7.452, 6.05, 8.191], [4.418, 6.264, 2.206], [3.036, 10.49, 4.332], [9.634, 7.869, 9.256], [1.583, 2.435, 4.325], [9.82, 6.177, 6.674], [2.195, 4.233, 7.374], [4.655, 8.824, 10.562], [2.656, 4.496, 2.826], [3.41, 3.674, 10.469], [10.144, 10.466, 0.815], [9.476, 2.481, 3.793], [7.202, 7.26, 5.957], [7.523, 3.608, 6.03], [5.257, 10.341, 2.251], [6.247, 1.025, 7.993], [5.075, 4.111, 8.143], [9.13, 0.516, 9.007], [6.389, 1.835, 3.606], [8.805, 0.784, 5.931], [7.546, 5.096, 3.163], [8.453, 10.267, 3.175], [0.175, 5.165, 2.248], [4.227, 9.931, 8.01], [10.531, 3.021, 7.081], [0.276, 7.497, 1.281], [7.332, 3.281, 9.469], [4.767, 4.399, 4.838], [3.718, 2.049, 5.987], [5.755, 3.44, 1.238], [0.619, 5.198, 9.535], [2.392, 0.177, 1.017], [0.234, 2.468, 1.448], [4.077, 7.567, 5.288], [5.959, 10.376, 5.43], [0.914, 8.738, 5.542]], "Zn": [[10.711, 4.192, 0.434], [7.612, 3.916, 1.599], [5.725, 8.45, 5.304], [8.081, 1.683, 10.096], [4.026, 3.886, 6.612], [5.513, 6.075, 8.406], [1.11, 10.523, 10.332], [7.881, 0.057, 7.462], [4.05, 4.289, 1.55], [0.598, 3.596, 3.204], [6.178, 6.387, 2.896], [9.283, 2.716, 5.687], [7.733, 5.226, 9.901], [3.152, 8.537, 8.765], [7.838, 5.449, 6.228], [0.074, 4.794, 7.636], [4.539, 6.924, 0.268], [6.557, 3.67, 4.28], [3.741, 5.895, 4.261], [4.641, 0.542, 6.736], [4.807, 0.385, 4.012]]}}, "structure_relaxed_by_dft": {"cubic_cell_side_angstrom": 10.753, "positions_angstrom": {"Hf": [[9.596, 1.277, 2.229], [5.817, 1.384, 1.543], [2.676, 5.014, 9.179], [8.478, 7.695, 7.596], [10.509, 10.361, 5.473], [1.876, 6.349, 2.123], [5.554, 10.303, 9.408], [10.103, 8.927, 2.225], [2.581, 8.531, 4.504]], "In": [[2.031, 0.914, 2.888], [8.722, 9.453, 10.2]], "Mg": [[3.455, 3.056, 4.072], [0.079, 6.947, 5.176], [8.145, 8.252, 4.528], [10.683, 1.414, 8.247], [0.547, 7.228, 10.078], [7.463, 0.537, 4.526], [3.637, 9.487, 1.35], [1.678, 2.349, 6.343], [6.935, 9.307, 1.985], [9.225, 6.203, 2.092], [5.404, 3.624, 10.044], [2.875, 1.754, 10.608], [6.606, 2.944, 7.657]], "O": [[8.447, 8.216, 1.26], [7.966, 1.956, 1.27], [9.102, 9.013, 6.16], [7.006, 10.551, 0.223], [6.536, 8.109, 3.459], [2.532, 6.262, 0.172], [0.809, 0.598, 6.685], [2.486, 8.349, 2.501], [9.689, 7.51, 3.663], [8.883, 4.959, 0.557], [1.506, 8.811, 9.577], [7.215, 9.142, 8.514], [0.19, 10.599, 3.409], [1.348, 1.486, 9.484], [3.94, 1.902, 2.557], [3.659, 6.633, 8.448], [1.769, 6.538, 4.244], [4.824, 1.197, 10.456], [5.781, 5.654, 10.338], [7.421, 6.018, 8.149], [4.372, 6.272, 2.216], [3.033, 10.454, 4.333], [9.606, 7.822, 9.228], [1.562, 2.427, 4.332], [9.777, 6.151, 6.64], [2.178, 4.216, 7.34], [4.625, 8.806, 10.526], [2.641, 4.476, 2.814], [3.405, 3.662, 10.453], [10.122, 10.439, 0.807], [9.447, 2.499, 3.765], [7.187, 7.233, 5.928], [7.486, 3.586, 6.007], [5.238, 10.304, 2.239], [6.23, 1.026, 7.973], [5.043, 4.093, 8.133], [9.103, 0.485, 8.966], [6.384, 1.816, 3.58], [8.797, 0.786, 5.899], [7.533, 5.09, 3.158], [8.435, 10.233, 3.148], [0.165, 5.149, 2.252], [4.209, 9.893, 7.968], [10.487, 3.01, 7.073], [0.259, 7.449, 1.264], [7.311, 3.271, 9.437], [4.757, 4.383, 4.812], [3.707, 2.047, 5.952], [5.746, 3.428, 1.244], [0.624, 5.176, 9.505], [2.384, 0.171, 1.013], [0.272, 2.442, 1.451], [4.066, 7.534, 5.31], [5.962, 10.351, 5.423], [0.907, 8.695, 5.552]], "Zn": [[10.695, 4.163, 0.437], [7.606, 3.91, 1.592], [5.705, 8.428, 5.3], [8.062, 1.667, 10.049], [4.012, 3.888, 6.586], [5.493, 6.064, 8.374], [1.094, 10.505, 10.296], [7.845, 0.041, 7.414], [4.052, 4.273, 1.563], [0.561, 3.586, 3.222], [6.147, 6.367, 2.894], [9.258, 2.718, 5.663], [7.713, 5.215, 9.865], [3.128, 8.51, 8.727], [7.813, 5.422, 6.186], [0.076, 4.784, 7.616], [4.514, 6.913, 0.264], [6.541, 3.65, 4.246], [3.727, 5.88, 4.259], [4.622, 0.543, 6.706], [4.798, 0.412, 4.0]]}}, "run_times": ["melt and quench on the learned potential PET-MAD-S 1.6 (with VASP's single points, to correct its pressure), 6 runs (96 to 103 atoms): 2,488 to 3,713 s each on 16 vCPUs (AMD EPYC).", "r²SCAN+rVV10 relaxation in VASP, 6 runs (96 to 103 atoms): 841 to 1,948 s each on 16 vCPUs (AMD EPYC, Intel Xeon).", "r²SCAN response to a field in VASP, 4 runs (98 to 103 atoms): 982 to 2,093 s each on 16 vCPUs (AMD EPYC, Intel Xeon).", "r²SCAN+rVV10 force constants in VASP, 4 runs (98 to 103 atoms): 1,333 to 2,052 s each on 16 vCPUs (AMD EPYC, Intel Xeon).", "r²SCAN+rVV10 elastic constants in VASP, 6 runs (96 to 103 atoms): 2,328 to 3,596 s each on 16 vCPUs (AMD EPYC, Intel Xeon).", "HSE06 levels in VASP, 4 runs (98 to 103 atoms): 169 to 333 s each on 16 vCPUs (AMD EPYC, Intel Xeon).", "r²SCAN optical spectrum in VASP, 4 runs (98 to 103 atoms): 1,111 to 1,311 s each on 16 vCPUs (AMD EPYC, Intel Xeon)."]}